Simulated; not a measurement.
{"formula": "AgCuZnSnTe4", "space_group": "I-4", "property": "surface energy and work function", "of": {"face": "(0 0 1)", "terminations": ["half a plane of AgCu, with 2 Te at 1.48 Å beneath it as cut", "half a plane of AgCu, with 2 Te at 1.48 Å beneath it as cut"]}, "method": {"name": "r²SCAN+rVV10 on a slab", "program": "dft", "known_error": "In our r²SCAN tests, work functions were 0.2 eV too low on average and up to 0.7 (37 faces of 16 crystals), and five elements' mean surface energies within 21% of measurement; compounds' are untested."}, "notes": ["The surface stress is rough: in our test on one face of a metal, it went from 0.8 to 1.9 N/m with the mesh and the thickness.", "The cut leaves half of one plane on each side, and a face that ends in a whole plane can have very different values.", "The cut breaks 5.2 Ag–Te (2.75 Å) and 5.2 Cu–Te (2.55 Å) bonds per nm², for the two new faces together.", "The slab's two sides end in the same planes, but their atoms may lie differently, so its energy and stress are their means, and any pair of numbers has one for each.", "The slab is bare and stoichiometric. A learned potential (PET-OMat) chose its cut and starting positions, from which r²SCAN+rVV10 relaxed it, with its middle held. A reconstruction may have been missed, and no other thickness was tried.", "The values leave out spin–orbit coupling.", "The remaining notes are on the crystal's structure and ground state.", "r²SCAN+rVV10 puts Cu's and Ag's filled d levels too high, so such a compound's gap is typically 0.6 to 1.1 eV too narrow, and can close."], "caution": "Some of these results are doubtful; see the notes after them.", "structure": {"cell": {"a": 6.198, "c": 12.423}, "sites": [["Ag", "2a", 0, 0, 0], ["Cu", "2b", 0, 0, 0.5], ["Zn", "2c", 0, 0.5, 0.25], ["Sn", "2d", 0, 0.5, 0.75], ["Te", "8g", 0.2263, 0.2468, 0.3807]], "relaxed_in": "r²SCAN+rVV10", "starting_structure": "a calculated one from the Open Quantum Materials Database", "slab": {"atoms": 48, "thickness_A": 18.6, "surface_cell": {"a": 6.2, "b": 12.4, "gamma": 90.0}}}, "values": {"mean_surface_energy_J_per_m2": 0.54, "work_function_eV": null, "mean_tensile_surface_stress_averaged_over_directions_N_per_m": 0.1, "outer_atoms_move_out_from_slab_middle_A": [{"Ag": -0.92, "Cu": -1.08}, {"Ag": -0.91, "Cu": -1.09}]}, "ground_state": {"method": "r²SCAN+rVV10", "program": "dft", "energy_above_hull_meV_per_atom": 26, "magnetic_order": "none"}, "notes_on_the_results": {"notes": ["The crystal has next to no gap, but the slab has one of 0.25 eV, and its Fermi level is taken at the middle of that. So its levels are unreliable, and aren't given as values.", "Relaxing moves Cu atoms by up to 1.1 Å, so the values are of a face that has rearranged, and may no longer end as it was cut.", "Another cut of this face gives 0.58 J/m², as the mean of its two sides.", "Another cut of this face gives 0.59 J/m², as the mean of its two sides."]}, "run_times": {"this_property": ["The learned potential PET-OMat, first guess at the structure, which DFT may not use (8 atoms): 16 s on 4 vCPUs (Intel Xeon).", "The learned potential PET-OMat, screening and relaxations of candidate slabs, 3 runs (at most 112 atoms): from 57 s (1 face) to 3.9 min (14 faces) on 16 vCPUs (Intel Xeon), summing to 5.9 min.", "r²SCAN+rVV10 relaxation in a fixed cell, 6 runs (cell with vacuum): from 98 s (24 atoms, 25 k-points, 5 steps) to 8.6 min (48 atoms, 20 k-points, 12 steps) on 16 vCPUs (AMD EPYC), summing to 27 min.", "r²SCAN+rVV10 single point, 11 runs: from 68 s (8 atoms, 864 k-points) to 4.9 min (48 atoms, 45 k-points, cell with vacuum) on 16 vCPUs (AMD EPYC), summing to 27 min.", "r²SCAN+rVV10 single point with band energies, 4 runs (cell with vacuum): from 3.2 min (24 atoms, 72 k-points, bands at 20 k-points) to 4.8 min (48 atoms, 45 k-points, bands at 17 k-points) on 16 vCPUs (AMD EPYC), summing to 16 min.", "Together these used 20 vCPU-hours.", "These runs were for 6 cuts of its faces together."]}}